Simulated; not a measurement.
{"formula": "Ca4Ir2Zn3", "space_group": "C2/m", "property": "electric field gradients and quadrupole couplings", "method": {"name": "r²SCAN", "program": "dft", "known_error": "These runs use's own PAW data, which differ from the ground state's."}, "notes": ["The gradients are for atoms at rest. Vzz is the tensor's principal value of largest size. A coupling is the size of eQVzz/h, for the isotope's tabulated quadrupole moment Q (Stone, IAEA, INDC(NDS)-0833, 2021). A site's number counts its element's sites in the structure's order.", "Spin–orbit coupling is left out, which can move the gradients at and beside Ir. In our tests it moved some heavy elements' by next to nothing, and Bi's in Bi₂Se₃ by over half."], "caution": "Some of these results are doubtful; see the notes after them.", "values": {"sites": {"Ca1": {"Vzz_1e21_V_per_m2": -2.65, "asymmetry": 0.61, "isotope": "43Ca", "quadrupole_coupling_size_MHz": 2.61, "highest_NQR_line_MHz": 0.537}, "Ca2": {"Vzz_1e21_V_per_m2": -2.59, "asymmetry": 0.09, "isotope": "43Ca", "quadrupole_coupling_size_MHz": 2.55, "highest_NQR_line_MHz": 0.546}, "Ir": {"Vzz_1e21_V_per_m2": 19.5, "asymmetry": 0.61, "Vzz_axis": "towards a neighbouring Ca", "isotope": "191Ir", "quadrupole_coupling_size_MHz": 385, "highest_NQR_line_MHz": 204}, "Zn1": {"Vzz_1e21_V_per_m2": 8.58, "asymmetry": 0.21, "isotope": "67Zn", "quadrupole_coupling_size_MHz": 25.3, "highest_NQR_line_MHz": 7.53}, "Zn2": {"Vzz_1e21_V_per_m2": 7.15, "asymmetry": 0.82, "isotope": "67Zn", "quadrupole_coupling_size_MHz": 21.1, "highest_NQR_line_MHz": 5.75}}}, "structure": {"cell": {"a": 15.587, "b": 4.061, "c": 7.002, "beta": 108.92}, "sites": [["Ca", "4i", 0.2288, 0, 0.1786], ["Ca", "4i", 0.4258, 0, 0.6354], ["Ir", "4i", 0.4054, 0, 0.0546], ["Zn", "2a", 0, 0, 0], ["Zn", "4i", 0.0978, 0, 0.7358]], "relaxed_in": "r²SCAN", "starting_structure": "a calculated one from the Alexandria database"}, "ground_state": {"method": "r²SCAN", "program": "dft", "energy_above_hull_meV_per_atom": 50, "magnetic_order": "none"}, "notes_on_the_results": {"notes": ["By Löwdin's projections in the DFT code, Ir's d orbitals hold 8.51 electrons, and dxy + dx²−y² − (dxz + dyz)/2 − dz² is −0.04, with z along the axis of Vzz. These counts move charge from anions to cations, so they compare only between sites with like neighbours, and to about 0.03 electron. A positive imbalance makes Vzz more positive, but uneven p orbitals, which aren't counted, often outweigh it.", "The gradient at Ir is less sure than the known error says.", "At Ca1, Ca2, Zn1 and Zn2, a coarser mesh of k-points may change the gradient by up to a quarter, or by 0.04 × 10²¹ V/m² where it is small.", "Where the asymmetry is near 1, Vzz's sign and axis say little."]}, "run_times": {"this_property": ["r²SCAN single point with electric field gradients (9 atoms, 1,920 k-points): 3.0 min on 16 vCPUs (Intel Xeon).", "r²SCAN single point with electric field gradients on a coarser k-mesh as a check (9 atoms, 972 k-points): 62 s on 4 vCPUs (Intel Xeon).", "r²SCAN single point (9 atoms, 432 k-points): 15 s on 16 vCPUs (AMD EPYC).", "Together these used 56 vCPU-minutes."]}}